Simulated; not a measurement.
{"formula": "Al2S3", "space_group": "Cc", "property": "effective masses", "method": {"name": "r²SCAN without spin–orbit coupling or phonons, as the bare bands' conductivity masses, averaged over each edge's carriers at 300 K", "program": "The DFT code and BoltzTraP2 26.3.1", "known_error": "We have no test on bands as narrow as its holes', whose masses depend strongly on the functional, and whose real carriers often hop as small polarons, while in our tests the electrons' masses of 12 semiconductors were 8% off HSE06's."}, "notes": ["A carrier's mass is the harmonic mean over directions.", "The distance to the next band is the least at one k-point, among the states within 0.1 eV of the edge.", "Coordinates of k are in the reciprocal axes of the conventional cell.", "The remaining notes are on the crystal's structure and ground state.", "The gap in r²SCAN is typically 20 to 30% too narrow, by our tests."], "caution": "The crystal's structure or ground state is in some doubt; see the notes after the results.", "values": {"electron_mass_mₑ": 0.44, "electron_masses_by_direction_mₑ": {"along [101]": 0.3, "along b": 0.54, "along [10−1]": 0.63}, "electron_density_of_states_mass_mₑ": 0.47, "effective_density_of_conduction_states_at_300_K_per_cm3": 8.1e+18, "conduction_bottom_at": "zone-boundary point k = (0, 1, 0)", "distance_to_the_next_conduction_band_eV": 0.81, "hole_mass_mₑ": 3.0, "hole_masses_by_direction_mₑ": {"at 5° from the normal to the ab plane": 1.3, "at 5° from a": 6.0, "along b": 13}, "hole_density_of_states_mass_mₑ": 3.5, "effective_density_of_valence_states_at_300_K_per_cm3": 1.7e+20, "valence_top_at": "zone-boundary point k = (0, 1, 0)", "distance_to_the_next_valence_band_eV": 0.2}, "structure": {"cell": {"a": 6.414, "b": 11.27, "c": 6.36, "beta": 108.66}, "sites": [["Al", "4a", 0, 0.0843, 0], ["Al", "4a", 0.0318, 0.2529, 0.5029], ["S", "4a", 0.1423, 0.4095, 0.3679], ["S", "4a", 0.1431, 0.0799, 0.3798], ["S", "4a", 0.1518, 0.2458, 0.8834]], "relaxed_in": "r²SCAN", "starting_structure": "a calculated one from the Alexandria database"}, "ground_state": {"method": "r²SCAN", "program": "dft", "energy_above_hull_meV_per_atom": 7, "magnetic_order": "none"}, "notes_on_the_results": {"notes": ["The remaining notes are on the crystal's structure and ground state.", "The crystal lies 7 meV per atom above another structure of this formula, one from the Materials Project in space group I4_1/amd."]}, "run_times": {"this_property": ["r²SCAN single point with band energies (10 atoms, 36 k-points, bands at 88 k-points): 16 s on 4 vCPUs (AMD EPYC).", "r²SCAN single point with band energies, 4 runs (10 atoms, 36 k-points): from 11 s (bands at 266 k-points) to 13 s (bands at 284 k-points) on 16 vCPUs (AMD EPYC), summing to 46 s.", "BoltzTraP2, band interpolation and Boltzmann transport (10 atoms, 3 bands, 606 irreducible k-points): 9 s on 4 vCPUs (AMD EPYC).", "Together these used 14 vCPU-minutes."]}}